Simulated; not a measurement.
{"formula": "Ca6Au5Ge", "space_group": "Cmmm", "property": "Bader charges", "method": {"name": "r²SCAN, with Bader's analysis of the density", "program": "our DFT code", "known_error": "In our tests on over 100 crystals, our DFT code's and VASP's mean charges of an element differed by 0.01 e in the median, and by about 0.3 e at most, in perchlorates, where our DFT code's match a calculation with all the electrons."}, "notes": ["A Bader charge is not an oxidation state: in a salt it's usually smaller, and in an alloy it also counts how the atoms share the space.", "Our own script averages the atoms' charges, and gives any maximum of the density on a bond between two like atoms of a non-metal or metalloid to those atoms.", "Electrons between the atoms, as in an electride, count as an atom's unless the density has a maximum there.", "The values leave out spin–orbit coupling."], "values": {"mean_charges_e": {"Ca": 1.39, "Au": -1.35, "Ge": -1.6}, "mean_basin_volumes_Å3": {"Ca": 13.8, "Au": 33.2, "Ge": 33.8}}, "structure": {"cell": {"a": 5.063, "b": 15.185, "c": 7.349}, "sites": [["Ca", "4k", 0, 0, 0.2509], ["Ca", "8n", 0, 0.3348, 0.2522], ["Au", "2b", 0.5, 0, 0], ["Au", "4i", 0, 0.1676, 0], ["Au", "4j", 0, 0.1666, 0.5], ["Ge", "2c", 0.5, 0, 0.5]], "relaxed_in": "r²SCAN", "starting_structure": "a calculated one from the Alexandria database"}, "ground_state": {"method": "r²SCAN", "program": "our DFT code", "energy_above_hull_meV_per_atom": 44, "magnetic_order": "none"}, "notes_on_the_results": {"notes": ["The remaining notes are on the crystal's structure and ground state.", "The crystal's relaxation began in space group P2/m with 12 atoms in the primitive cell, and ended within 0.03 Å of the higher symmetry of space group Cmmm."]}, "run_times": {"this_property": ["Our DFT code, r²SCAN single point with Bader charges (12 atoms, 300 k-points): 20 s on 16 vCPUs (AMD EPYC)."]}}